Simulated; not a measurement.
{"formula": "ScFe2B2", "space_group": "I4/mmm", "property": "plasma frequency and Fermi velocity", "method": {"name": "r²SCAN", "program": "The DFT code and BoltzTraP2 26.3.1", "known_error": "In our tests on 28 metals, its plasma frequencies missed the measured ones by 13% in the median and were mostly too high, most of all in the magnets Fe and FeSn, at 1.7 and 2.6 times the measured."}, "notes": ["BoltzTraP2 interpolated the bands from 338 irreducible k-points. The sums over the Fermi surface are at 300 K, without spin–orbit coupling. The plasma frequency is Drude's, unscreened. All electrons are taken to have one mean free path λ, which isn't calculated. Correlations that make electrons heavier are left out.", "These are the figures of the magnetic order that is given, and can change much with that order.", "The remaining notes are on the crystal's structure and ground state.", "r²SCAN puts the magnetic metals Cr, Fe and Co too low in energy beside many of their compounds, so one that has been made can seem unstable, most of all where that element is among its competing phases.", "r²SCAN can give a metal moments that are too large, or that the real one lacks, and can choose the wrong order."], "caution": "The crystal's structure or ground state is in some doubt; see the notes after the results.", "structure": {"cell": {"a": 3.377, "c": 9.128}, "sites": [["Sc", "2a", 0, 0, 0], ["Fe", "4d", 0, 0.5, 0.25], ["B", "4e", 0, 0, 0.3994]], "relaxed_in": "r²SCAN", "starting_structure": "a calculated one from the Open Quantum Materials Database"}, "values": {"plasma_frequency_eV": 4.41, "rms_fermi_velocity_1e5_m_per_s": 4.7, "resistivity_times_mean_free_path_1e-16_ohm_m2": 12.6, "lowest_plasma_frequency_eV": 4.37, "highest_plasma_frequency_eV": 4.48, "resistivity_times_mean_free_path_along_best_axis_1e-16_ohm_m2": 12.2, "resistivity_times_mean_free_path_along_worst_axis_1e-16_ohm_m2": 13.6, "spin_polarisation_of_current_percent": 48}, "ground_state": {"method": "r²SCAN", "program": "dft", "energy_above_hull_meV_per_atom": 61, "magnetic_order": "ferromagnetic", "kind_of_order_is_decided_in_this_method": false}, "notes_on_the_results": {"notes": ["The plasma frequency is 4.37 eV in the ab plane and 4.48 along c, with a root mean square of 4.41.", "The resistivity times λ is 12.2 × 10⁻¹⁶ Ω m² in the ab plane and 13.6 along c, with a harmonic mean of 12.6.", "The mean plasma frequency is 3.79 eV for the majority spin and 2.26 eV for the minority spin, which add in squares. In these sums the two spins have 0.23 and 0.12 states per eV and atom, with root-mean-square velocities of 5.00 and 4.08 × 10⁵ m/s. With one relaxation time, the current's spin polarisation is 48%, in favour of the majority spin.", "The remaining notes are on the crystal's structure and ground state.", "The magnetic order is undecided, since the lowest states are too close to rank with confidence."]}, "run_times": {"this_property": ["r²SCAN single point with band energies (5 atoms, 1,728 k-points, bands at 153 k-points, spin-polarised): 23 s on 4 vCPUs (Intel Xeon).", "r²SCAN single point with band energies, 2 runs (5 atoms, 1,728 k-points, spin-polarised): 10 s (bands at 338 k-points) and 12 s (bands at 320 k-points) on 16 vCPUs (Intel Xeon).", "BoltzTraP2, band interpolation and Boltzmann transport, 2 runs (5 atoms, 8 bands): 12 s (153 irreducible k-points) and 14 s (338 irreducible k-points) on 4 vCPUs (AMD EPYC).", "Together these used 9.1 vCPU-minutes."]}}